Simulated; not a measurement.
{"formula": "SrMgPt", "space_group": "P4/nmm", "property": "optical response and colour of a metal", "method": {"name": "r²SCAN", "program": "dft", "known_error": "In our tests on 21 metals, its reflectance near 633 nm missed the measured one by 4 percentage points in the median, but by 19 to 28 in copper, TiN and AuAl₂, and in an earlier test by 38 in VN."}, "notes": ["The spectrum is that of independent particles, without local fields or spin–orbit coupling. The free electrons' damping isn't calculated, but taken as 0.1 eV. The transitions between bands are smeared by 0.1 eV, and their lifetimes, which would smooth peaks and dips, are left out.", "A reflectance is a flat surface's at normal incidence, and the colour is that of its mirror reflection in daylight. They and ε are means over polarisations. The film is free-standing and has that mean ε, and the sunlight is AM1.5G. The sphere is far smaller than the wavelength, and a value for a range is a mean over photon energy. The dip is the lowest clear local minimum from 390 to 750 nm, and its place is only rough.", "The lowest plasmon is taken as the first energy at which ε₁ rises through zero with an ε₂ under 2, or under 5 if that zero is sharp. The strongest peak of energy loss can lie far higher."], "values": {"unscreened_plasma_energy_of_free_electrons_eV": 3.85, "least_unscreened_plasma_energy_over_polarisations_eV": 2.79, "polarisation_of_plasmon_and_onset": "across c", "lowest_plasmon_eV": 6.78, "interband_onset_eV": null, "reflectance_percent": {"450 nm": 36, "550 nm": 62, "633 nm": 69, "650 nm": 69}, "permittivity_at_633_nm": {"ε1": -12, "ε2": 14}, "dip_in_reflectance": {"wavelength_nm": 450, "reflectance_percent": 36}, "interband_ε2": {"0.5 eV": 34, "0.75 eV": 28, "1 eV": 26, "1.25 eV": 32, "1.5 eV": 32, "2 eV": 12, "3 eV": 9.5, "5 eV": 3.5}, "plasmonic_quality_−ε1/ε2_at_633_nm": 0.89, "colour_CIELAB": {"L*": 83, "a*": -1, "b*": 24, "C*": 24}, "sunlight_absorbed_by_an_opaque_piece_percent": 40, "daylight_through_a_10_nm_film_percent": 42, "width_of_hyperbolic_range_eV": 0.0, "absorption_of_a_small_sphere_in_water_um2_per_um3": {"400 to 700 nm": 27, "700 to 1350 nm": 4.8}, "mean_interband_ε2_from_800_to_2500_nm": 30}, "structure": {"origin_choice": 2, "cell": {"a": 4.367, "c": 7.719}, "sites": [["Sr", "2c", 0.25, 0.25, 0.348], ["Mg", "2a", 0.75, 0.25, 0], ["Pt", "2c", 0.25, 0.25, 0.7884]], "relaxed_in": "r²SCAN", "starting_structure": "a calculated one from the Open Quantum Materials Database"}, "ground_state": {"method": "r²SCAN", "program": "dft", "energy_above_hull_meV_per_atom": 0, "magnetic_order": "none"}, "notes_on_the_results": {"notes": ["The free electrons' plasma energy is 3.85 eV (4.3 across c and 2.8 along c). The plasmon is given for light polarised across c, where the crystal conducts best. That polarisation's ε₁ first rises through zero at 2.71 eV, but with an ε₂ of 5.4 that is too damped to count as a plasmon. The lowest zero that is sharp, or has little loss, is the plasmon at 6.78 eV. By axis, the lowest plasmons are: 6.78 eV (a zero at 2.71 eV is too damped) across c and 7.34 eV (a zero at 0.37 eV is too damped) along c.", "Up to 8 eV, the mean ε₂ of the transitions between bands has local peaks of 34 at 0.6 eV, 31 at 1.4 eV and 9.7 at 3.1 eV. For light polarised across c, the ε₂ of the transitions between bands is already over 1 at 0.3 eV, the lowest energy that is looked at, so no onset is given. A clear window, in which it stays under 1 just above the plasmon, is looked for only where the plasmon lies under 5 eV.", "Between 0.5 and 5 eV, a small sphere of it in water absorbs with its most prominent peak at 2.54 eV, where its cross-section for each volume is 46 μm² per μm³ and ε is −3.1 + 5.0i for the polarisation that absorbs most. By 5 eV that cross-section has risen further, to 135. The sphere's plasmon needs ε₁ near −3.5 and a small ε₂.", "From 0.38 eV to 1.49 eV, ε₁ is negative for one polarisation and positive for another, and that is the widest of several such stretches. But to count as hyperbolic it has to be larger in size than ε₂ in both, and no such range is 0.05 eV wide. Within that stretch it comes nearest at 0.82 eV, where ε is −11 + 27i across c and 12 + 32i along c."]}, "run_times": {"this_property": ["r²SCAN single point with independent-particle optics (6 atoms, 392 k-points, 196-point k-mesh for the optics, 102 bands, k·p interpolation between the k-points): 58 s on 4 vCPUs (AMD EPYC)."]}}